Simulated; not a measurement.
{"formula": "YbOCl", "space_group": "R-3m", "property": "band gap and magnetic moments under pressure", "method": {"name": "r²SCAN+rVV10, from cells of slightly less and more volume with the shape and atoms relaxed, at 0 K", "program": "dft", "known_error": "In our tests of r²SCAN on nine mostly stiff crystals without moments, the gap's dE/d ln V was on average 1.0 eV from the measured one and its dE/dP 7 meV per GPa, though a soft crystal's error per GPa can be many times that, and those tests say nothing of a magnet's slopes."}, "notes": ["Its molecules, chains or layers are only weakly bound to one another, so the modulus, and any slope per GPa, is rough.", "The slopes leave out spin–orbit coupling, which can change them.", "The remaining notes are on the crystal's structure and ground state.", "r²SCAN binds trivalent Yb too weakly, by about 0.6 eV for each Yb atom beyond its usual error, and divalent YbCl₂ by 0.4, in our tests against measurement. It also puts Yb's filled 4f levels too high, which narrows the gap of a compound of divalent Yb or closes it.", "Beside the open 4f shell of trivalent Ce, Eu or Yb, the gap in r²SCAN+rVV10 usually opens at the 4f levels, and was 4 to 8 times too narrow in our tests on five oxides.", "r²SCAN+rVV10 can choose the wrong magnetic order, or give one to a crystal that really has none."], "caution": "Some of these results are doubtful; see the notes after them.", "values": {"gap_slope_with_pressure_meV_per_GPa": -9.4, "gap_slope_with_log_volume_eV": 0.34, "least_direct_gap_slope_with_log_volume_eV": 0.37, "log_moment_slope_with_log_volume": 0.01, "hydrostatic_bulk_modulus_GPa": 35.7}, "structure": {"cell": {"a": 3.71, "c": 27.546}, "sites": [["Yb", "6c", 0, 0, 0.1157], ["O", "6c", 0, 0, 0.1968], ["Cl", "6c", 0, 0, 0.3872]], "relaxed_in": "r²SCAN+rVV10", "starting_structure": "a calculated one from the Materials Project"}, "ground_state": {"method": "r²SCAN+rVV10", "program": "dft", "energy_above_hull_meV_per_atom": 0, "band_gap_eV": 0.6, "band_gap_with_spin_orbit_eV": 0.57, "magnetic_order": "ferromagnetic", "kind_of_order_is_decided_in_this_method": false}, "notes_on_the_results": {"notes": ["With 2% less and more volume (steps of 0.02 in ln V), and the shape and atoms relaxed, in the same magnetic order, the pressure changes by +0.84 and −0.59 GPa, which is a bulk modulus of 35.7 GPa. Each 1% of volume changes a by 0.12% and c by 0.75%.", "The r²SCAN+rVV10 gap changes by −6 meV when squeezed and by +7 meV when stretched, so dE/d ln V is 0.34 eV and dE/dP is −9.4 meV per GPa.", "The least direct gap changes by −7 meV when squeezed and by +8 meV when stretched, so its dE/d ln V is 0.37 eV and its dE/dP is −10.5 meV per GPa.", "The integral of the spin density's size, which is 0.34 μB per atom, changes by −0.02% when squeezed and by +0.02% when stretched, so d ln m/d ln V is 0.01. The net moment doesn't change.", "A slope of under 1 eV in the volume is within the method's error, so even its sign is unsure.", "The remaining notes are on the crystal's structure and ground state.", "Only estimates put some other structures of this formula higher, so one may still be lower. They rest partly on a stored DFT result in the DFT code's r²SCAN, shifted by a fit to the scale of the DFT code's r²SCAN+rVV10, and partly on a structure that a learned potential relaxed, and DFT didn't.", "The magnetic order is undecided, since the lowest states are too close to rank with confidence.", "The gap depends on the order: in r²SCAN+rVV10 and on the same k-points, another state, with opposed spins and no net moment, has a gap that is 0.08 eV wider."]}, "run_times": {"this_property": ["r²SCAN+rVV10 relaxation in a fixed cell, 7 runs (6 atoms, 432 k-points, spin-polarised): from 26 s (1 step) to 47 s (6 steps) on 16 vCPUs (AMD EPYC), summing to 4.3 min.", "r²SCAN+rVV10 single point with band energies, 3 runs (6 atoms, 432 k-points, spin-polarised): from 34 s to 45 s (both of those: bands at 30 k-points) on 4 vCPUs (AMD EPYC), summing to 2.0 min.", "Together these used 77 vCPU-minutes."]}}